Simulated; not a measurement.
{"formula": "VSn2", "space_group": "I4/mcm", "property": "electric field gradients and quadrupole couplings", "method": {"name": "r²SCAN", "program": "dft", "known_error": "In our tests on 74 crystals, none a known magnet or with a U, 83 quadrupole couplings lay typically 10% from the measured ones, but small ones can be far off, and in four salts with nearly degenerate d orbitals Fe's Mössbauer splittings were mostly 1.6 to 3 times too large."}, "notes": ["The gradients are for atoms at rest. Vzz is the tensor's principal value of largest size. A coupling is the size of eQVzz/h, for the isotope's tabulated quadrupole moment Q (Stone, IAEA, INDC(NDS)-0833, 2021).", "Spin–orbit coupling is left out, which can move the gradients at and beside Sn. In our tests it moved some heavy elements' by next to nothing, and Bi's in Bi₂Se₃ by over half.", "The gradients are those of the magnetic state, whose order, uneven filling of the orbitals or slight distortion can give a site a gradient or an asymmetry that the structure's symmetry forbids. Where it makes a site's atoms differ, the largest is given. An NQR line leaves out the hyperfine field of that order, which would split it.", "The remaining notes are on the crystal's structure and ground state.", "r²SCAN puts grey tin, the reference for Sn, about 0.1 eV per atom too far below white tin, the metal (against the real difference in Mehl et al., arXiv:2010.07168). So a metal's formation energy can be about 0.1 eV too high for each Sn atom, as our fit to measured intermetallics also finds, with a wide scatter. That changes its energy above the hull only where elemental Sn is a competing phase.", "r²SCAN can give a metal moments that are too large, or that the real one lacks, and can choose the wrong order.", "r²SCAN's large moments on V made several metals' volumes over 5% too large in our tests."], "caution": "Some of these results are doubtful; see the notes after them.", "structure": {"cell": {"a": 6.774, "c": 5.473}, "sites": [["V", "4a", 0, 0, 0.25], ["Sn", "8h", 0.1624, 0.6624, 0]], "relaxed_in": "r²SCAN", "starting_structure": "a calculated one from the Alexandria database"}, "values": {"sites": {"V": {"Vzz_1e21_V_per_m2": -2.62, "asymmetry": 0.0, "Vzz_axis": "along c (towards a neighbouring V)", "isotope": "51V", "quadrupole_coupling_size_MHz": 3.3, "highest_NQR_line_MHz": 0.706}, "Sn": {"Vzz_1e21_V_per_m2": -18.9, "asymmetry": 0.2}}}, "ground_state": {"method": "r²SCAN", "program": "dft", "energy_above_hull_meV_per_atom": 4, "magnetic_order": "antiferromagnetic"}, "notes_on_the_results": {"notes": ["By Löwdin's projections, V's d orbitals hold 3.99 electrons, and dxy + dx²−y² − (dxz + dyz)/2 − dz² is −0.05, with z along the axis of Vzz. These counts move charge from anions to cations, so they compare only between sites with like neighbours, and to about 0.03 electron. A positive imbalance makes Vzz more positive, but uneven p orbitals, which aren't counted, often outweigh it.", "At Sn, a coarser mesh of k-points may change the gradient by up to a quarter, or by 0.04 × 10²¹ V/m² where it is small."]}, "run_times": {"this_property": ["r²SCAN single point with electric field gradients, 2 runs (12 atoms, spin-polarised): 14 s (360 k-points) and 22 s (768 k-points) on 16 vCPUs (AMD EPYC).", "r²SCAN single point (12 atoms, 360 k-points, spin-polarised): 22 s on 16 vCPUs (AMD EPYC).", "Together these used 15 vCPU-minutes."]}}